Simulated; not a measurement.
{"series": "Co(CO)2* → Co(CO)* + CO* on CoAl(110)", "what_changes": "the layer that covers the face", "about": "These values are gathered from the members' own records, and the series may have further members that aren't given here. A pair of members is compared in the methods that have both. The methods disagree on it if two put it in opposite orders, each by more than any stated margin, and it's otherwise too close to tell if one is within that margin. Signs are counted likewise. A percentage is null where the mean size is within the margin. Agreement between methods doesn't show that they're right.", "quantities": [{"quantity": "the top above the reactants, in eV", "methods_and_checks": ["Plane-wave PAW DFT. rev-vdW-DF2 made the structures and vibrations, from starts that learned potentials proposed, and r²SCAN+rVV10, optB88-vdW and RPBE are single points on those structures. optB88-vdW is close kin to rev-vdW-DF2, so their agreement shows little. RPBE has no dispersion, so it binds large fragments too weakly, to the slab and to each other. A star marks what is adsorbed. Energies are electronic, with no zero-point energy unless they say so. PET-MAD ran with D3 dispersion. A covered cell keeps its whole layer, and no barrier to getting through that is counted. Against 15 barriers of small molecules on Ru, Rh, Ir and NiAl, derived from measurements (three are those of functionals that match molecular beams, one of them RPBE), the mean absolute error was 0.41 eV (46% of the mean size) in rev-vdW-DF2, 0.50 (55%) in r²SCAN+rVV10, 0.35 (39%) in optB88-vdW and 0.16 (18%) in RPBE. On average rev-vdW-DF2 put the 7 from the gas 0.56 eV (77%) too low, the 5 splittings on the surface 0.29 eV (31%) too low and the 3 recombinations 0.28 eV (22%) too high. In rev-vdW-DF2, 29 differences between them of over 0.2 eV (0.87 on average) were 58% off, and 86% had the right sign. So rev-vdW-DF2 missed our pass mark (0.2 eV and 25%, with differences under 50% off and 85% right in sign). RPBE met it. Trends between faces are barely tested. No measured case had a halogen, a precursor or a large ligand, or was on Mo or a silicide. That check is of clean faces. Among spectators only two values were checked, water's binding among O on Ru and CO's barrier to burning among O on Rh (with 0.44 of a layer, against the measured 0.5), and the mean absolute error was 0.18 eV (20% of the mean size) in rev-vdW-DF2, 0.33 (37%) in r²SCAN+rVV10, 0.18 (21%) in optB88-vdW and 0.27 (30%) in RPBE. These are too few for a pass."], "members": [{"member": "none", "rev-vdW-DF2": 0.57, "r²SCAN+rVV10": 0.49, "optB88-vdW": 0.56, "RPBE": 0.57}, {"member": "AlCl*, 5 in the cell, or 5.5 a nm²", "note": "On the lowest proposed path DFT found no saddle, and its start relaxed straight to the products. Its own record lists doubts. ", "r²SCAN+rVV10": -0.07, "optB88-vdW": 0.02, "RPBE": 0.23}, {"member": "CO*, 6 in the cell, or 6.6 a nm²", "note": "Its own record lists doubts. ", "rev-vdW-DF2": 0.87, "optB88-vdW": 0.8, "RPBE": 0.67}, {"member": "Al*, 12 in the cell, or 13.2 a nm²", "note": "Its own record lists doubts.", "rev-vdW-DF2": 0.65, "r²SCAN+rVV10": 0.63, "optB88-vdW": 0.63, "RPBE": 0.73}]}]}